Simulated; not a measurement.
{"formula": "Sr2CoReO6", "space_group": "R-3", "property": "electric field gradients and quadrupole couplings", "method": {"name": "r²SCAN+U (U = 2.3 eV on Co)", "program": "dft", "known_error": "In our tests on 74 crystals, none a known magnet or with a U, 83 quadrupole couplings lay typically 10% from the measured ones, but small ones can be far off, and in four salts with nearly degenerate d orbitals Fe's Mössbauer splittings were mostly 1.6 to 3 times too large."}, "notes": ["The gradients are for atoms at rest. Vzz is the tensor's principal value of largest size. A coupling is the size of eQVzz/h, for the isotope's tabulated quadrupole moment Q (Stone, IAEA, INDC(NDS)-0833, 2021). The gradients are calculated with harder PAW data than usual, which can change the gradients at elements other than Re by about a tenth.", "Spin–orbit coupling is left out, which can move the gradients at and beside Re. In our tests it moved some heavy elements' by next to nothing, and Bi's in Bi₂Se₃ by over half.", "The gradients are those of the magnetic state, whose order, uneven filling of the orbitals or slight distortion can give a site a gradient or an asymmetry that the structure's symmetry forbids. Where it makes a site's atoms differ, the largest is given. An NQR line leaves out the hyperfine field of that order, which would split it.", "The remaining notes are on the crystal's structure and ground state.", "The magnetic orders were compared without spin–orbit coupling, which is strong on Re, and can change which is lowest.", "r²SCAN+U can choose the wrong magnetic order, or give one to a crystal that really has none.", "With a U, an order of the d orbitals can distort a crystal far more than it really does."], "caution": "Some of these results are doubtful; see the notes after them.", "structure": {"cell": {"a": 5.625, "c": 13.525}, "sites": [["Sr", "6c", 0, 0, 0.2504], ["Co", "3a", 0, 0, 0], ["Re", "3b", 0, 0, 0.5], ["O", "18f", 0.0135, 0.4615, 0.2465]], "relaxed_in": "r²SCAN+U (U = 2.3 eV on Co)", "starting_structure": "a measured one from the Crystallography Open Database"}, "values": {"sites": {"Sr": {"Vzz_1e21_V_per_m2": 1.43, "asymmetry": 0.03, "isotope": "87Sr", "quadrupole_coupling_size_MHz": 10.6, "highest_NQR_line_MHz": 1.76}, "Co": {"Vzz_1e21_V_per_m2": 9.89, "asymmetry": 0.0, "isotope": "59Co", "quadrupole_coupling_size_MHz": 100, "highest_NQR_line_MHz": 21.5}, "Re": {"Vzz_1e21_V_per_m2": -21.0, "asymmetry": 0.0, "Vzz_axis": "along c", "isotope": "187Re", "quadrupole_coupling_size_MHz": 984, "highest_NQR_line_MHz": 295}, "O": {"Vzz_1e21_V_per_m2": 3.75, "asymmetry": 0.3, "isotope": "17O", "quadrupole_coupling_size_MHz": 2.32, "highest_NQR_line_MHz": 0.685}}}, "ground_state": {"method": "r²SCAN+U", "program": "dft", "energy_above_hull_meV_per_atom": 0, "magnetic_order": "ferrimagnetic"}, "notes_on_the_results": {"notes": ["By Löwdin's projections, Re's d orbitals hold 4.66 electrons, and dxy + dx²−y² − (dxz + dyz)/2 − dz² is −0.33, with z along the axis of Vzz. These counts move charge from anions to cations, so they compare only between sites with like neighbours, and to about 0.03 electron. A positive imbalance makes Vzz more positive, but uneven p orbitals, which aren't counted, often outweigh it.", "At Sr, Co and O, a coarser mesh of k-points may change the gradient by up to a quarter, or by 0.04 × 10²¹ V/m² where it is small.", "The remaining notes are on the crystal's structure and ground state.", "The crystal's relaxation began in space group I4/m with 10 atoms in the primitive cell, and didn't keep that symmetry.", "The lowest calculated mixture of competing phases rests on the fitted energy of Co, with which that metal's compounds are usually off by 0.1 eV for each of its atoms, and seldom by over 0.3. Alloys and other metal-rich compounds of Co are left out in r²SCAN+U, and one of them might lower the mixture.", "The electrons with a U may settle in several states, and this is the lowest that a search found in this cell.", "The crystal comes out as a metal with its U, which suits insulators: a U favours moments, and an order of charges or orbitals that would open a gap can be missed.", "Spin–orbit coupling takes the ground state's density of states at the Fermi level from 0.11 to 0.15 per eV per atom."]}, "run_times": {"this_property": ["r²SCAN+U single point with electric field gradients (10 atoms, 15×15×15 k-mesh, spin-polarised, 800 eV cutoff): 5.4 min on 32 vCPUs (AMD EPYC).", "r²SCAN+U single point with electric field gradients (10 atoms, 12×12×12 k-mesh, spin-polarised, 800 eV cutoff): 4.8 min on 16 vCPUs (AMD EPYC).", "r²SCAN+U single point (10 atoms, 810 k-points, spin-polarised): 90 s on 16 vCPUs (AMD EPYC).", "Together these used 4.6 vCPU-hours."]}}